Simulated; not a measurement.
{"formula": "Y2Pd4AlGe3", "space_group": "P-4m2", "property": "optical response and colour of a metal", "method": {"name": "r²SCAN", "program": "dft", "known_error": "In our tests on 21 metals, its reflectance near 633 nm missed the measured one by 4 percentage points in the median, but by 19 to 28 in copper, TiN and AuAl₂, and in an earlier test by 38 in VN."}, "notes": ["The spectrum is that of independent particles, without local fields or spin–orbit coupling. The free electrons' damping isn't calculated, but taken as 0.1 eV. The transitions between bands are smeared by 0.1 eV, and their lifetimes, which would smooth peaks and dips, are left out.", "A reflectance is a flat surface's at normal incidence, and the colour is that of its mirror reflection in daylight. They and ε are means over polarisations. The film is free-standing and has that mean ε, and the sunlight is AM1.5G. The sphere is far smaller than the wavelength, and a value for a range is a mean over photon energy.", "The lowest plasmon is taken as the first energy at which ε₁ rises through zero with an ε₂ under 2, or under 5 if that zero is sharp. The strongest peak of energy loss can lie far higher. Over 8 eV ε₁ often grazes zero, so the plasmon can be many eV wide, and another zero could have counted. Its energy hasn't been tested against measurement."], "values": {"unscreened_plasma_energy_of_free_electrons_eV": 4.8, "least_unscreened_plasma_energy_over_polarisations_eV": 3.99, "polarisation_of_plasmon_and_onset": "across c", "lowest_plasmon_eV": 14.86, "interband_onset_eV": null, "reflectance_percent": {"450 nm": 40, "550 nm": 50, "633 nm": 56, "650 nm": 56}, "permittivity_at_633_nm": {"ε1": -4.3, "ε2": 13}, "interband_ε2": {"0.5 eV": 71, "0.75 eV": 38, "1 eV": 24, "1.25 eV": 18, "1.5 eV": 14, "2 eV": 12, "3 eV": 8.1, "5 eV": 7.0}, "plasmonic_quality_−ε1/ε2_at_633_nm": 0.33, "colour_CIELAB": {"L*": 77, "a*": 2, "b*": 11, "C*": 11}, "sunlight_absorbed_by_an_opaque_piece_percent": 39, "daylight_through_a_10_nm_film_percent": 37, "width_of_hyperbolic_range_eV": 0.0, "absorption_of_a_small_sphere_in_water_um2_per_um3": {"400 to 700 nm": 25, "700 to 1350 nm": 6.9}, "mean_interband_ε2_from_800_to_2500_nm": 29}, "structure": {"cell": {"a": 4.172, "c": 10.445}, "sites": [["Y", "2g", 0, 0.5, 0.2471], ["Pd", "1a", 0, 0, 0], ["Pd", "1b", 0.5, 0.5, 0], ["Pd", "2g", 0, 0.5, 0.6333], ["Al", "1c", 0.5, 0.5, 0.5], ["Ge", "1d", 0, 0, 0.5], ["Ge", "2g", 0, 0.5, 0.8657]], "relaxed_in": "r²SCAN", "starting_structure": "a calculated one from the Alexandria database"}, "ground_state": {"method": "r²SCAN", "program": "dft", "energy_above_hull_meV_per_atom": 52, "magnetic_order": "none"}, "notes_on_the_results": {"notes": ["The free electrons' plasma energy is 4.80 eV (5.2 across c and 4.0 along c). The plasmon is given for light polarised across c, where the crystal conducts best. That polarisation's ε₁ first rises through zero at 3.09 eV, but with an ε₂ of 7.6 that is too damped to count as a plasmon. The lowest zero that is sharp, or has little loss, is the plasmon at 14.86 eV.", "For light polarised across c, the ε₂ of the transitions between bands is already over 1 at 0.3 eV, the lowest energy that is looked at, so no onset is given. A clear window, in which it stays under 1 just above the plasmon, is looked for only where the plasmon lies under 5 eV.", "At 633 nm, by axis, ε is −1.4 + 15i across c and −10 + 9.9i along c. Depending on the polarisation, it reflects 50% across c and 68% along c, a contrast of 18 points.", "The absorption of a small sphere of it in water has no strong, clear peak between 0.5 and 5 eV, but rises to 60 μm² per μm³ by 5 eV. The sphere's plasmon needs ε₁ near −3.5 and a small ε₂.", "From 4.72 eV to 6.49 eV, ε₁ is negative for one polarisation and positive for another, and that is the widest of several such stretches. But to count as hyperbolic it has to be larger in size than ε₂ in both, and no such range is 0.05 eV wide. Within that stretch it comes nearest at 5.92 eV, where ε is 1.4 + 6.2i across c and −1.5 + 5.5i along c."]}, "run_times": {"this_property": ["r²SCAN single point with independent-particle optics (10 atoms, 384 k-points, 192-point k-mesh for the optics, 157 bands, k·p interpolation between the k-points): 92 s on 4 vCPUs (AMD EPYC)."]}}